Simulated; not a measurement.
{"formula": "MnCrO4", "space_group": "P2/c", "property": "relaxed structure and formation energy", "method": {"name": "r²SCAN+U (U = 1.7 eV on Mn and 1 eV on Cr)", "program": "dft", "known_error": "On oxides and halides with a U in our tests, it missed measured formation enthalpies by 0.03 eV per atom and volumes by 1% on average. Its competing phases and elements may have used any of our builds. Put on one zero, their energies agreed within 0.13 meV per atom in nine of ten, but about one magnetic run in fifty ended in another state."}, "notes": ["A learned potential took the relaxation's first steps, and DFT finished it. No distortion of lower symmetry was looked for, except any that an order of spins or orbitals brings, so the crystal may be unstable against one.", "The hull is built from a list of measured and predicted phases of these elements, in the same method. Most of those were relaxed by a learned potential and then loosely by DFT, which in a few left the potential's cell as it was.", "The energies of the metals with a U, and of O₂, F₂ and Cl₂, each have a shift that is fitted to measured formation enthalpies.", "A label such as O1 counts that element's sites, in the structure's order.", "The formation energy is relative to Mn's fitted energy, Cr's fitted energy and O₂'s fitted energy.", "r²SCAN+U can choose the wrong magnetic order, or give one to a crystal that really has none."], "caution": "Some of these results are doubtful; see the notes after them.", "structure": {"cell": {"a": 4.287, "b": 5.316, "c": 4.881, "beta": 89.3}, "sites": [["Mn", "2e", 0, 0.142, 0.25], ["Cr", "2f", 0.5, 0.6405, 0.25], ["O", "4g", 0.2345, 0.1144, 0.9191], ["O", "4g", 0.2622, 0.3873, 0.4172]], "relaxed_in": "r²SCAN+U (U = 1.7 eV on Mn and 1 eV on Cr)", "before_relaxation": {"source": "a guess, made by putting other elements into another crystal's structure, and relaxing or resizing it with learned potentials", "space_group": "P2/c", "cell": {"a": 4.288, "b": 5.317, "c": 4.82, "beta": 90.03}, "sites": [["Mn", "2e", 0, 0.146, 0.25], ["Cr", "2f", 0.5, 0.6464, 0.25], ["O", "4g", 0.2342, 0.1138, 0.9199], ["O", "4g", 0.2629, 0.3848, 0.418]]}}, "values": {"formation_energy_eV_per_atom": -1.911, "energy_above_hull_meV_per_atom": 46, "band_gap_eV": 0.0, "states_at_fermi_level_per_eV_per_atom": 0.1, "unenhanced_sommerfeld_coefficient_mJ_per_K2_per_mol_of_atoms": 0.22, "density_g_per_cm3": 5.1, "volume_Å3_per_atom": 9.27, "magnetic_order": "ferromagnetic", "kind_of_order_is_decided_in_this_method": true, "net_moment_μB_per_formula_unit": 5.0, "dimensions_of_bonding": 3, "is_polar": false, "nearest_neighbours_Å": {"Cr–O": 1.87, "Mn–O": 1.89}, "neighbours": {"Mn": "6 O (2 at 1.89, 2 at 1.90 and 2 at 1.91 Å) [MnO₆ octahedron, angles 81 to 96°]", "Cr": "6 O (2 at 1.87, 2 at 1.91 and 2 at 1.93 Å) [CrO₆ octahedron, angles 82 to 96°]", "O1": "2 Mn at 1.89 and 1.90 Å and 1 Cr at 1.91 Å", "O2": "2 Cr at 1.87 and 1.93 Å and 1 Mn at 1.91 Å"}, "shortest_distances_of_other_pairs_Å": {"Cr–Cr": 2.86, "Mn–Mn": 2.87, "Mn–Cr": 3.41}, "lowest_mixture_of_other_formulas": [{"formula": "CrO2", "space_group": "P4_2/mnm", "share_of_atoms": 0.5, "formation_energy_eV_per_atom": -2.077, "structure_is_from": "the Materials Project"}, {"formula": "MnO2", "space_group": "P4_2/mnm", "share_of_atoms": 0.5, "formation_energy_eV_per_atom": -1.836, "structure_is_from": "the Materials Project"}], "energy_above_that_mixture_meV_per_atom": 46}, "measured": ["Measured on Mn0.5Cr0.5O2 (alloy, orthorhombically distorted rutile, CaCl2 type, Pnnm): saturation moment per atom 0.107 μB.", "Measured on MnCrO4 (Cmcm): volume 12.84 Å³/atom (298 K, diffraction)."], "notes_on_the_results": {"notes": ["The states at the Fermi level are averaged over about 0.1 eV. Its bands overlap so little that this average may be what gives it most of them, so they and the Sommerfeld coefficient are only rough.", "Through its 6 O, Mn shares edges with 2 Mn, and corners with 8 Cr. Through its 6 O, Cr shares edges with 2 Cr, and corners with 8 Mn.", "Another structure of this formula, a measured one (COD 4336422) in space group Cmcm, lies 22 meV per atom above the crystal.", "The relaxed crystal is itself among the listed phases, one built by analogy with a form of MnMoO₄.", "The gap depends on the magnetic order: on the k-points of the final runs in r²SCAN+U, an order with opposed spins at +10.1 meV per Mn or Cr atom has a gap of about 0.4 eV, where the given order has none.", "Occupations of the d shells' natural orbitals, out of 1 for each spin, with U = 1 eV on Cr and 1.7 eV on Mn: Mn, majority 0.99 × 2, 0.98, 0.53, 0.50 and minority 0.31, 0.30, 0.13, 0.11, 0.10; Cr, majority 0.95, 0.94, 0.52, 0.42, 0.37 and minority 0.31, 0.30, 0.17, 0.12, 0.11.", "The electrons with a U may settle in several states, and this is the lowest that a search found in this cell.", "It has no gap, as the valence and conduction bands overlap, by at least 0.10 eV.", "The crystal comes out as a metal with its U, which suits insulators: a U favours moments, and an order of charges or orbitals that would open a gap can be missed."]}, "run_times": {"relaxation_and_ground_state": ["The learned potential PET-OMat, first guess at the structure, which DFT may not use (12 atoms): 7 s on 4 vCPUs (AMD EPYC).", "r²SCAN+U single point, 14 runs (12 atoms): from 8 s (48 k-points, spin-polarised, light settings) to 23 s (90 k-points, spin-polarised) on 4 vCPUs, summing to 3.4 min.", "r²SCAN+U single point, 37 runs (spin-polarised): from 6 s (12 atoms, 224 k-points, light settings) to 43 s (24 atoms, 432 k-points) on 16 vCPUs, summing to 9.5 min.", "r²SCAN+U search for the lowest filling of the orbitals, 2 runs (12 atoms, 24 k-points, spin-polarised, light settings): 10 to 15 s each on 4 vCPUs (AMD EPYC).", "r²SCAN+U relaxation, 4 runs (spin-polarised, 7 steps): from 17 s (12 atoms, 160 k-points) to 48 s (12 atoms, 320 k-points) on 16 vCPUs, summing to 1.8 min.", "r²SCAN+U single point with band energies, 4 runs (12 atoms, 864 k-points, spin-polarised): from 16 s (bands at 5 k-points) to 26 s (bands at 33 k-points) on 16 vCPUs (AMD EPYC), summing to 87 s.", "Together these used 3.7 vCPU-hours."]}}